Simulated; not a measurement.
{"formula": "ScV2", "space_group": "I4/mmm", "property": "Bader charges", "method": {"name": "r²SCAN, with Bader's analysis of the density", "program": "our DFT code", "known_error": "In our tests on over 100 crystals, our DFT code's and VASP's mean charges of an element differed by 0.01 e in the median, and by about 0.3 e at most, in perchlorates, where our DFT code's match a calculation with all the electrons."}, "notes": ["A Bader charge is not an oxidation state: in a salt it's usually smaller, and in an alloy it also counts how the atoms share the space.", "Our own script averages the atoms' charges, and gives any maximum of the density on a bond between two like atoms of a non-metal or metalloid to those atoms.", "Electrons between the atoms, as in an electride, count as an atom's unless the density has a maximum there.", "The remaining notes are on the crystal's structure and ground state.", "r²SCAN can give a metal moments that are too large, or that the real one lacks, and can choose the wrong order.", "r²SCAN's large moments on V made several metals' volumes over 5% too large in our tests."], "values": {"mean_charges_e": {"Sc": 1.26, "V": -0.63}, "mean_basin_volumes_Å3": {"Sc": 12.8, "V": 19.7}}, "structure": {"cell": {"a": 3.277, "c": 9.722}, "sites": [["Sc", "2a", 0, 0, 0], ["V", "4e", 0, 0, 0.3049]], "relaxed_in": "r²SCAN", "starting_structure": "a calculated one from the Alexandria database"}, "ground_state": {"method": "r²SCAN", "program": "our DFT code", "energy_above_hull_meV_per_atom": 104, "magnetic_order": "antiferromagnetic"}, "run_times": {"this_property": ["Our DFT code, r²SCAN single point with Bader charges (3 atoms, 4,500 k-points, spin-polarised): 81 s on 4 vCPUs (AMD EPYC)."]}}